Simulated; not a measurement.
{"formula": "K4HgBr6", "space_group": "P4/mnc", "property": "electric field gradients and quadrupole couplings", "method": {"name": "r²SCAN+rVV10", "program": "dft", "known_error": "These runs use's own PAW data, which differ from the ground state's."}, "notes": ["The gradients are for atoms at rest. Vzz is the tensor's principal value of largest size. A coupling is the size of eQVzz/h, for the isotope's tabulated quadrupole moment Q (Stone, IAEA, INDC(NDS)-0833, 2021). A site's number counts its element's sites in the structure's order.", "Spin–orbit coupling is left out, which can move the gradients at and beside Hg. In our tests it moved some heavy elements' by next to nothing, and Bi's in Bi₂Se₃ by over half.", "We haven't compared a gradient at Hg with measurement, so the known error doesn't cover it.", "The remaining notes are on the crystal's structure and ground state.", "The gap of a halide in r²SCAN+rVV10 is typically 25 to 35% too narrow, by our tests."], "values": {"sites": {"K": {"Vzz_1e21_V_per_m2": -0.69, "asymmetry": 0.39, "isotope": "39K", "quadrupole_coupling_size_MHz": 1.0, "highest_NQR_line_MHz": 0.513}, "Hg": {"Vzz_1e21_V_per_m2": -36.9, "asymmetry": 0.0, "Vzz_axis": "along c (towards a neighbouring Br)", "isotope": "201Hg", "quadrupole_coupling_size_MHz": 346, "highest_NQR_line_MHz": 173}, "Br1": {"Vzz_1e21_V_per_m2": 39.4, "asymmetry": 0.0, "isotope": "79Br", "quadrupole_coupling_size_MHz": 294, "highest_NQR_line_MHz": 147}, "Br2": {"Vzz_1e21_V_per_m2": 7.52, "asymmetry": 0.17, "isotope": "79Br", "quadrupole_coupling_size_MHz": 56.2, "highest_NQR_line_MHz": 28.2}}}, "structure": {"cell": {"a": 8.851, "c": 8.694}, "sites": [["K", "8g", 0.1534, 0.6534, 0.25], ["Hg", "2a", 0, 0, 0], ["Br", "4e", 0, 0, 0.2924], ["Br", "8h", 0.1283, 0.3266, 0]], "relaxed_in": "r²SCAN+rVV10", "starting_structure": "a guess, made by putting other elements into another crystal's structure, and relaxing or resizing it with learned potentials"}, "ground_state": {"method": "r²SCAN+rVV10", "program": "dft", "energy_above_hull_meV_per_atom": 0, "magnetic_order": "none"}, "run_times": {"this_property": ["r²SCAN+rVV10 single point with electric field gradients (22 atoms, 54 k-points): 26 s on 4 vCPUs (Intel Xeon)."]}}